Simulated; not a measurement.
{"formula": "BiCuO2", "space_group": "P2_1/m", "property": "lattice thermal conductivity", "of": {"temperature_K": 300}, "method": {"name": "the phonons' Boltzmann equation with three-phonon, four-phonon and isotope scattering, and wave-like tunnelling between branches, on forces from r²SCAN+rVV10", "program": "The DFT code, phono3py 4.13 and FourPhonon 1.3, with our own scripts for the force constants", "known_error": "In our test of r²SCAN+rVV10 near 300 K on 14 crystals of layers or chains, and none of molecules, it was typically a factor of 1.4 from the measured value, and mostly too high."}, "notes": ["The crystal is taken as perfectly ordered, and any mixing of its elements on one kind of site, as in a solid solution, would usually lower the conductivity, and greatly if their masses differ widely.", "The conductivity is a mean over directions, for the perfect lattice as it is at 0 K, whether or not that survives to this temperature.", "The force constants were fitted to the forces in 178 randomly displaced supercells, with Born charges found by perturbation theory with r²SCAN.", "Across weak bonds the value is the least sure: in three layered crystals, other random supercells moved it by 11 to 24%, and the ratio of the best direction to the worst by up to 37%.", "The strongest bonds set the cubic forces' share, which says little of a loosely held atom.", "The carriers' medians are weighted by the heat that each mode carries, and that of the free path needn't be the product of the other two. These medians follow whichever modes still carry the heat, so more scattering can raise them.", "The carriers' speed along a direction is only its part that way, and the figures that name no direction are of the mean.", "Branches are counted from the lowest at each wavevector.", "The phonons' mesh has 1,377 wavevectors, and a listed mode's share of the heat is that of all its equivalent wavevectors together. The modes nearest Γ also stand for the longer waves that the mesh misses, so their shares, and those of the lowest frequencies, depend on the mesh.", "Tunnelling between branches is in the conductivity, and is left out of the shares of the heat and of the medians.", "The grains' walls are taken to scatter every phonon. The values by axis within one grain have the bulk crystal's tunnelling.", "Wavevectors q are in the reciprocal axes of the conventional cell.", "The vibrations are calculated without spin–orbit coupling, which can shift them with such heavy atoms.", "The remaining notes are on the crystal's structure and ground state.", "r²SCAN binds monovalent Cu in oxides too weakly against divalent Cu and the metal, by about 0.1 eV for each Cu atom in our test against measurement. So it makes Cu₂O unstable against CuO and Cu, though the real one is stable.", "r²SCAN+rVV10 puts Cu's and Ag's filled d levels too high, so such a compound's gap is typically 0.8 to 1.5 eV too narrow, and can close."], "caution": "The crystal's structure or ground state is in some doubt; see the notes after the results.", "values": {"conductivity_W_per_m_K": 5.4, "conductivity_by_axis_W_per_m_K": {"a": 5.9, "b": 6.8, "c": 4.1}, "principal_conductivities_W_per_m_K": [3.4, 5.9, 6.8], "isotopically_pure_conductivity_W_per_m_K": 5.4, "conductivity_in_100_nm_grains_W_per_m_K": 3.4, "conductivity_by_axis_within_one_100_nm_grain_W_per_m_K": {"a": 3.5, "b": 4.7, "c": 2.6}, "frequency_below_which_heat_is_carried_in_100_nm_grains_cm-1": {"50%": 49, "90%": 206}, "percent_of_heat_by_the_lowest_three_branches_in_100_nm_grains": 69, "lattice_thermal_diffusivity_mm2_per_s": 2.4, "isochoric_heat_capacity_MJ_per_m3_K": 2.22, "heat_carriers": {"median_free_path_nm": 50, "median_speed_km_per_s": 2.0, "median_lifetime_ps": 21, "percent_of_heat_capacity_that_carries_half_the_heat": 1.1}, "heat_carriers_along_the_best_direction": {"median_speed_km_per_s": 1.7, "median_lifetime_ps": 16, "percent_of_heat_capacity_that_carries_half_the_heat": 1.0}, "heat_carriers_along_the_worst_direction": {"median_speed_km_per_s": 1.2, "median_lifetime_ps": 29, "percent_of_heat_capacity_that_carries_half_the_heat": 0.46}, "frequency_below_which_heat_is_carried_cm-1": {"50%": 37, "90%": 121}, "percent_of_heat_by_frequency_cm-1": {"0 to 25": 30, "25 to 50": 37, "50 to 75": 13, "75 to 100": 7, "100 to 125": 4, "125 to 150": 2, "150 to 175": 1, "175 to 200": 1, "200 to 225": 1, "225 to 250": 1, "over 250": 5}, "percent_of_heat_by_branch": {"1": 29, "2": 30, "3": 20, "4": 5, "5": 2, "6": 2, "7 to 24": 12}, "modes_that_carry_the_most_heat": [{"branch": 2, "at": "q = (1/9, 1/17, −1/9)", "equivalent_wavevectors": 4, "frequency_cm-1": 19, "speed_km_per_s": 2.7, "lifetime_ps": 96, "percent_of_heat": 2.0}, {"branch": 1, "at": "q = (0, 0, 1/9)", "equivalent_wavevectors": 2, "frequency_cm-1": 9, "speed_km_per_s": 2.4, "lifetime_ps": 170, "percent_of_heat": 1.7}, {"branch": 3, "at": "q = (1/9, 0, 0)", "equivalent_wavevectors": 2, "frequency_cm-1": 26, "speed_km_per_s": 3.7, "lifetime_ps": 68, "percent_of_heat": 1.7}, {"branch": 2, "at": "q = (1/9, 1/17, 0)", "equivalent_wavevectors": 4, "frequency_cm-1": 19, "speed_km_per_s": 2.4, "lifetime_ps": 90, "percent_of_heat": 1.5}, {"branch": 3, "at": "q = (0, 1/17, 0)", "equivalent_wavevectors": 2, "frequency_cm-1": 21, "speed_km_per_s": 3.7, "lifetime_ps": 72, "percent_of_heat": 1.5}, {"branch": 3, "at": "q = (1/9, 1/17, 0)", "equivalent_wavevectors": 4, "frequency_cm-1": 29, "speed_km_per_s": 3.2, "lifetime_ps": 48, "percent_of_heat": 1.5}, {"branch": 1, "at": "q = (1/9, 0, 0)", "equivalent_wavevectors": 2, "frequency_cm-1": 9, "speed_km_per_s": 1.4, "lifetime_ps": 350, "percent_of_heat": 1.3}, {"branch": 1, "at": "q = (0, 1/17, 1/9)", "equivalent_wavevectors": 4, "frequency_cm-1": 12, "speed_km_per_s": 1.8, "lifetime_ps": 130, "percent_of_heat": 1.2}], "heat_capacity_weighted_anharmonic_linewidth_percent_of_frequency": 3.1, "cubic_forces_at_classical_thermal_displacements_percent_of_harmonic": 19, "four_phonon_percent_of_heat_carrying_phonons_scattering": 9, "tunnelling_percent_of_conductivity": 4}, "structure": {"cell": {"a": 6.019, "b": 3.559, "c": 6.624, "beta": 117.71}, "sites": [["Bi", "2e", 0.0864, 0.25, 0.2723], ["Cu", "2e", 0.4667, 0.25, 0.8393], ["O", "2e", 0.1248, 0.25, 0.6964], ["O", "2e", 0.7994, 0.25, 0.9205]], "relaxed_in": "r²SCAN+rVV10", "starting_structure": "a calculated one from the Materials Project"}, "ground_state": {"method": "r²SCAN+rVV10", "program": "dft", "energy_above_hull_meV_per_atom": 63, "magnetic_order": "none"}, "notes_on_the_results": {"notes": ["The direction of the lowest principal value lies 5° from the normal to a and b.", "The conductivity would be 10% higher without four-phonon scattering, and 1% lower in the relaxation-time approximation.", "Our own correction for the longest sound waves, which phono3py's mesh samples poorly, gives 11% of the conductivity.", "Tunnelling isn't calculated again for the mean values without four-phonon scattering, with one isotope of each element and in grains, but is held at 0.20 W/(m K).", "By the fitted force constants, the lowest optical mode at Γ is 64 cm⁻¹, moving the atoms mostly along b, with 99% of its kinetic energy on Bi; and the lowest mode of the waves that double the cell, at q = (1/2, 0, 0), is 25 cm⁻¹, moving the atoms mostly along b, with 91% of its kinetic energy on Bi. Under 40 cm⁻¹ the fit can be off by tens of cm⁻¹, and can hide a weak instability.", "A separate calculation of its harmonic spectrum, by frozen waves, found no imaginary mode at its own wavevectors.", "The remaining notes are on the crystal's structure and ground state.", "Learned potentials relaxed some other structures of this formula and put them higher, and DFT didn't calculate them, so one may still be lower."]}, "run_times": {"this_property": ["Drawing of randomly displaced supercells: 1 s on 4 vCPUs (AMD EPYC).", "r²SCAN+rVV10 single point, 138 runs: from 7 s (32 atoms, 12 k-points) to 27 s (40 atoms, 15 k-points) on 16 vCPUs, summing to 30 min.", "r²SCAN+rVV10 single point, 44 runs (24 atoms): from 18 s to 33 s (both of those: 18 k-points) on 4 vCPUs (AMD EPYC), summing to 18 min.", "r²SCAN DFPT permittivity and Born charges with their ground state (8 atoms, 180 k-points, further k-points of its own for the field's response): 20 s on 16 vCPUs (AMD EPYC).", "phono3py and FourPhonon, phonon Boltzmann transport with three-phonon scattering and randomly sampled four-phonon processes, after a fit of force constants to given forces (8 atoms, 1,377 three-phonon q-points): 8.5 min on 16 vCPUs (AMD EPYC).", "Together these used 11 vCPU-hours."]}}